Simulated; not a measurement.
{"formula": "Ru2HfSb", "space_group": "P4/mmm", "property": "optical response and colour of a metal", "method": {"name": "r²SCAN", "program": "dft", "known_error": "In our tests on 21 metals, its reflectance near 633 nm missed the measured one by 4 percentage points in the median, but by 19 to 28 in copper, TiN and AuAl₂, and in an earlier test by 38 in VN."}, "notes": ["The spectrum is that of independent particles, without local fields or spin–orbit coupling. The free electrons' damping isn't calculated, but taken as 0.1 eV. The transitions between bands are smeared by 0.1 eV, and their lifetimes, which would smooth peaks and dips, are left out.", "A reflectance is a flat surface's at normal incidence, and the colour is that of its mirror reflection in daylight. They and ε are means over polarisations. The film is free-standing and has that mean ε, and the sunlight is AM1.5G. The sphere is far smaller than the wavelength, and a value for a range is a mean over photon energy.", "The lowest plasmon is taken as the first energy at which ε₁ rises through zero with an ε₂ under 2, or under 5 if that zero is sharp. The strongest peak of energy loss can lie far higher. Over 8 eV ε₁ often grazes zero, so the plasmon can be many eV wide, and another zero could have counted. Its energy hasn't been tested against measurement."], "caution": "The crystal's structure or ground state is in some doubt; see the notes after the results.", "values": {"unscreened_plasma_energy_of_free_electrons_eV": 3.78, "least_unscreened_plasma_energy_over_polarisations_eV": 2.74, "polarisation_of_plasmon_and_onset": "along c", "lowest_plasmon_eV": 21.74, "interband_onset_eV": null, "reflectance_percent": {"450 nm": 50, "550 nm": 49, "633 nm": 48, "650 nm": 47}, "permittivity_at_633_nm": {"ε1": 19, "ε2": 18}, "interband_ε2": {"0.5 eV": 28, "0.75 eV": 24, "1 eV": 14, "1.25 eV": 15, "1.5 eV": 13, "2 eV": 19, "3 eV": 22, "5 eV": 18}, "colour_CIELAB": {"L*": 75, "a*": 1, "b*": 0, "C*": 1}, "sunlight_absorbed_by_an_opaque_piece_percent": 50, "daylight_through_a_10_nm_film_percent": 21, "width_of_hyperbolic_range_eV": 0.07, "absorption_of_a_small_sphere_in_water_um2_per_um3": {"400 to 700 nm": 7.6, "700 to 1350 nm": 5.1}, "mean_interband_ε2_from_800_to_2500_nm": 18}, "structure": {"cell": {"a": 4.37, "c": 3.48}, "sites": [["Ru", "2e", 0, 0.5, 0.5], ["Hf", "1a", 0, 0, 0], ["Sb", "1c", 0.5, 0.5, 0]], "relaxed_in": "r²SCAN", "starting_structure": "a calculated one from the Alexandria database"}, "ground_state": {"method": "r²SCAN", "program": "dft", "energy_above_hull_meV_per_atom": 105, "magnetic_order": "none"}, "notes_on_the_results": {"notes": ["The free electrons' plasma energy is 3.78 eV (2.7 across c and 5.3 along c). The plasmon is given for light polarised along c, where the crystal conducts best. That polarisation's ε₁ first rises through zero at 1.34 eV, but with an ε₂ of 7.3 that is too damped to count as a plasmon. The lowest zero that is sharp, or has little loss, is the plasmon at 21.74 eV.", "Up to 8 eV, the mean ε₂ of the transitions between bands has local peaks of 23 at 3.2 eV and 18 at 5.0 eV. For light polarised along c, the ε₂ of the transitions between bands is already over 1 at 0.3 eV, the lowest energy that is looked at, so no onset is given. A clear window, in which it stays under 1 just above the plasmon, is looked for only where the plasmon lies under 5 eV.", "At 633 nm, depending on the polarisation, it reflects 47% across c and 51% along c, a contrast of 4 points.", "Between 0.5 and 5 eV, a small sphere of it in water absorbs with its most prominent peak at 1.31 eV, where its cross-section for each volume is 8.1 μm² per μm³ and ε is −1.7 + 7.7i for the polarisation that absorbs most. By 5 eV that cross-section has risen further, to 28. The sphere's plasmon needs ε₁ near −3.5 and a small ε₂.", "From 1.04 eV to 1.11 eV the crystal is hyperbolic: ε₁ is negative for one polarisation and positive for another, and in both larger in size than ε₂. The loss matters least at 1.10 eV, where ε is 18 + 17i across c and −12 + 12i along c. Its lower end is set by the positive ε₁, and just beyond it ε is 17 + 17i across c. Its upper end is set by the negative ε₁, and just beyond it ε is −11 + 11i along c.", "The remaining notes are on the crystal's structure and ground state.", "Another structure of this formula, one built by analogy with a form of HfTc₂Sb, in space group I4/mmm, lies 8 meV per atom below the crystal."]}, "run_times": {"this_property": ["r²SCAN single point with independent-particle optics (4 atoms, 882 k-points, 441-point k-mesh for the optics, 74 bands, k·p interpolation between the k-points): 22 s on 4 vCPUs (AMD EPYC)."]}}